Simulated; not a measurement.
{"formula": "TiVMnN", "space_group": "I4mm", "property": "magnetocrystalline anisotropy and orbital moments", "method": {"name": "r²SCAN with spin–orbit coupling, in the projected form, by second variation, summed by tetrahedra", "program": "dft", "known_error": "On 20 ferromagnetic metals in our tests, given their measured structures and orders, it had the measured easy direction for 16 and the anisotropy constant within a factor of two for 10, but another order can reverse its sign. r²SCAN has no unique form for spins that can tilt. On 60 random magnets with small cells, in the DFT code but with smearing, older PAW data and coarser k-meshes, the spin–orbit part in its multicollinear form, which we trust less, differed from the projected form's by a median of 21%, and had the other sign for 6. In the projected form, second variation came within 10% of self-consistent runs for 56 of the 58 of those that had both."}, "notes": ["In the calculated order, spins are opposed in all of the Mn–V pairs at 2.45 Å and in none of the Mn–Mn pairs at 3.03 Å. The real crystal's pattern can be another.", "The anisotropy is for 0 K, and includes the dipolar energy. We haven't tested the orbital moments against measurements.", "The remaining notes are on the crystal's structure and ground state.", "r²SCAN can give a metal moments that are too large, or that the real one lacks, and can choose the wrong order."], "structure": {"cell": {"a": 3.027, "c": 10.148}, "sites": [["Ti", "2a", 0, 0, 0], ["V", "2a", 0, 0, 0.3106], ["Mn", "2a", 0, 0, 0.6936], ["N", "2a", 0, 0, 0.5065]], "relaxed_in": "r²SCAN", "starting_structure": "a calculated one from the Alexandria database"}, "values": {"anisotropy_constant_MJ_per_m3": -0.74, "anisotropy_energy_meV_per_magnetic_atom": -0.11, "easy_plane_at_right_angles_to": "c", "direction_is_clear_of_the_k_point_error": true, "spin_magnetisation_T": 0.17, "orbital_moments_μB": {"spins along c": {"Ti": -0.002, "V": -0.018, "Mn": 0.012}, "spins along a": {"Ti": -0.006, "V": -0.015, "Mn": 0.007}}}, "ground_state": {"method": "r²SCAN", "program": "dft", "energy_above_hull_meV_per_atom": 97, "magnetic_order": "ferrimagnetic"}, "notes_on_the_results": {"notes": ["Spin–orbit coupling is added to the collinear state by second variation. In r²SCAN the spin moments within atomic spheres are Ti −0.06, V −1.27, Mn 2.34 μB. The magnetic atoms are taken to be those of V and Mn.", "The spins lie in the plane at right angles to c. Along c they cost 0.107 meV per magnetic atom more, so K = −0.74 MJ/m³, to within about 0.02 from the k-points and how they are summed.", "In meV per magnetic atom, the energy along a less that along c is made of −0.091 from spin–orbit coupling in second variation with smearing, −0.004 from removing the smearing and −0.012 from the dipolar fields between the atoms (without a sample's shape). Half the change in each element's spin–orbit energy is Ti −0.001, V −0.005, Mn −0.084, N +0.000. That splits what two elements cause together equally between them, and would add up to the first part if second order were exact.", "Orbital moments are means over a site's atoms, projected on orthogonalised (Löwdin) atomic orbitals, in second variation, and positive where parallel to the atom's spin.", "The anisotropy field 2|K|/M would be 10.6 T, but no field, magnetic hardness or energy product is given as a value where μ₀M is under 0.2 T.", "The dipolar part is summed over the spin density of the run without spin–orbit coupling. It leaves out each atom's field on itself, taking an atom to be all the points that lie nearest to it.", "In its projected form, r²SCAN sees the spin density only along the direction that is being tested, so a tilt of the spins away from that direction has no exchange field.", "The finest k-mesh has 23,328 points. The directions' energies are summed on it by tetrahedra, which have no smearing but converge more slowly with the k-mesh. The density, the spin and orbital moments and the elements' shares have a Gaussian smearing of 0.1 eV. The PAW data and the cutoff, of 561 eV, are the defaults of the DFT code."]}, "run_times": {"this_property": ["r²SCAN single point (4 atoms, 864 k-points, spin-polarised): 11 s on 4 vCPUs (Intel Xeon).", "NumPy and SciPy, dipolar sum over the spin density: 1 s on 4 vCPUs (Intel Xeon).", "r²SCAN single point with force-theorem magnetic anisotropy, continued from the converged state, 2 runs (4 atoms, 864 k-points, spin-polarised): 96 s (6,912-point k-mesh for the non-self-consistent bands) and 3.5 min (23,328-point k-mesh for the non-self-consistent bands) on 4 vCPUs (Intel Xeon).", "Together these used 21 vCPU-minutes."]}}